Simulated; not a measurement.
{"formula": "Sc3AgN", "space_group": "I4/mcm", "property": "surface energy and work function", "of": {"face": "(0 0 1)", "terminations": ["Sc2N, with ScAg at 2.23 Å beneath it as cut", "ScAg, with Sc2N at 2.23 Å beneath it as cut"]}, "method": {"name": "r²SCAN on a slab", "program": "dft", "known_error": "In our r²SCAN tests, work functions were 0.2 eV too low on average and up to 0.7 (37 faces of 16 crystals), and five elements' mean surface energies within 21% of measurement; compounds' are untested."}, "notes": ["The surface stress is rough: in our test on one face of a metal, it went from 0.8 to 1.9 N/m with the mesh and the thickness.", "The cut breaks 20.8 Sc–Ag (2.85 to 3.43 Å), 20.8 Sc–Sc (3.15 Å) and 5.2 Sc–N (2.23 Å) bonds per nm², for the two new faces together.", "The slab's two sides differ, so its energy and stress are their means, and any pair of numbers is in the order of the terminations.", "The slab is bare and stoichiometric. A learned potential (PET-OMat) chose its cut and starting positions, from which r²SCAN relaxed it, with its middle held. A reconstruction may have been missed, and no other thickness was tried."], "values": {"mean_surface_energy_J_per_m2": 1.42, "work_function_eV": [3.18, 3.15], "mean_tensile_surface_stress_averaged_over_directions_N_per_m": 0.9, "outer_atoms_move_out_from_slab_middle_A": [{"Sc": -0.03, "N": -0.07}, {"Sc": -0.1, "Ag": -0.17}]}, "structure": {"cell": {"a": 6.201, "c": 8.92}, "sites": [["Sc", "4a", 0, 0, 0.25], ["Sc", "8h", 0.2033, 0.7033, 0], ["Ag", "4b", 0, 0.5, 0.25], ["N", "4c", 0, 0, 0]], "relaxed_in": "r²SCAN", "starting_structure": "a calculated one from the Open Quantum Materials Database", "slab": {"atoms": 30, "thickness_A": 13.4, "surface_cell": {"a": 6.2, "b": 6.2, "gamma": 90.0}}}, "ground_state": {"method": "r²SCAN", "program": "dft", "energy_above_hull_meV_per_atom": 0, "magnetic_order": "none"}, "notes_on_the_results": {"notes": ["The remaining notes are on the crystal's structure and ground state.", "The crystal's relaxation began in space group C2/c with 10 atoms in the primitive cell, and ended within 0.03 Å of the higher symmetry of space group I4/mcm."]}, "run_times": {"this_property": ["The learned potential PET-OMat, first guess at the structure, which DFT may not use (10 atoms): 6 s on 4 vCPUs (AMD EPYC).", "The learned potential PET-OMat, screening and relaxations of candidate slabs, 3 runs (at most 112 atoms): from 48 s (1 face) to 3.0 min (12 faces) on 16 vCPUs, summing to 4.7 min.", "r²SCAN relaxation in a fixed cell (30 atoms, 36 k-points, cell with vacuum, 4 steps): 3.7 min on 4 vCPUs (Intel Xeon 6975P-C).", "r²SCAN relaxation in a fixed cell, 3 runs (cell with vacuum): from 2.3 min (30 atoms, 36 k-points, 7 steps) to 4.5 min (60 atoms, 24 k-points, 6 steps) on 16 vCPUs (Intel Xeon), summing to 9.4 min.", "r²SCAN single point, 3 runs: from 96 s (10 atoms, 1,215 k-points) to 4.5 min (30 atoms, 81 k-points, cell with vacuum) on 4 vCPUs (Intel Xeon 6975P-C), summing to 7.8 min.", "r²SCAN single point, 5 runs: from 62 s (10 atoms, 1,053 k-points) to 2.7 min (60 atoms, 45 k-points, cell with vacuum) on 16 vCPUs (Intel Xeon), summing to 9.3 min.", "Together these used 7.0 vCPU-hours.", "These runs were for 4 cuts of its faces together."]}}